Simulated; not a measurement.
{"formula": "CsTlY2Se4", "space_group": "P-6m2", "property": "band gap", "method": {"name": "HSE06, without phonons or spin–orbit coupling, but for the values that name the coupling", "program": "dft", "known_error": "In our tests on 150 semiconductors to which it gave 1 to 4 eV, HSE06 missed the measured gap by 0.3 eV on average, and was up to about 1 eV too narrow in ionic ones."}, "notes": ["The change that spin–orbit coupling makes to the gap is from HSE06 made self-consistent with it.", "In our tests on 16 gaps under 4 eV, HSE06 with the coupling was 0.2 eV narrower than measured on average, and it can be 1 eV narrower in an ionic crystal."], "structure": {"cell": {"a": 4.172, "c": 16.018}, "sites": [["Cs", "1a", 0, 0, 0], ["Tl", "1d", "1/3", "2/3", 0.5], ["Y", "2i", "2/3", "1/3", 0.2606], ["Se", "2g", 0, 0, 0.3588], ["Se", "2h", "1/3", "2/3", 0.1624]], "relaxed_in": "r²SCAN+rVV10", "starting_structure": "a calculated one from the Open Quantum Materials Database"}, "values": {"band_gap_eV": 2.23, "gap_type": "indirect", "valence_top_at": "A", "conduction_bottom_at": "M", "least_direct_gap_eV": 3.04, "least_direct_gap_at": "A", "band_gap_with_spin_orbit_eV": 2.17, "least_direct_gap_with_spin_orbit_eV": 2.95}, "ground_state": {"method": "r²SCAN+rVV10", "program": "dft", "energy_above_hull_meV_per_atom": 1, "band_gap_eV": 1.84, "band_gap_with_spin_orbit_eV": 1.78, "magnetic_order": "none"}, "run_times": {"this_property": ["HSE06 single point with band energies, 2 runs (8 atoms, bands at 1 k-point): 13 s (16 k-points) and 56 s (72 k-points) on 16 vCPUs (Intel Xeon).", "HSE06+SOC single point with band energies (8 atoms, 16 k-points, bands at 1 k-point): 1.8 min on 16 vCPUs (Intel Xeon).", "Together these used 47 vCPU-minutes."]}}